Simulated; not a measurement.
{"formula": "Ti6Ga2C", "space_group": "Fm-3m", "property": "surface energy and work function", "of": {"face": "(1 1 0)", "termination": "half a plane of Ti, with Ti2Ga2C at 1.47 Å beneath it as cut"}, "method": {"name": "r²SCAN on a slab", "program": "dft", "known_error": "In our r²SCAN tests on four faces of Fe and Ni, work functions were 0.25 to 1.0 eV too low, and Fe's mean surface energy matched measurement; other magnets' are untested."}, "notes": ["The slab was started in the crystal's magnetic order, and no other was tried at the face.", "The surface stress is rough: in our test on one face of a metal, it went from 0.8 to 1.9 N/m with the mesh and the thickness.", "The cut leaves half of one plane on each side, and a face that ends in a whole plane can have very different values.", "The cut breaks 25.4 Ti–Ga (2.89 Å) and 25.4 Ti–Ti (2.84 Å) bonds per nm², for the two new faces together.", "The slab is bare and stoichiometric. A learned potential (PET-OMat) chose its cut and starting positions, from which r²SCAN relaxed it. A reconstruction may have been missed, and no other thickness was tried."], "caution": "The crystal's structure or ground state is in some doubt; see the notes after the results.", "values": {"surface_energy_J_per_m2": 2.2, "work_function_eV": 3.64, "tensile_surface_stress_averaged_over_directions_N_per_m": 1.2, "outer_atoms_move_out_from_slab_middle_A": {"Ti": -0.17}}, "structure": {"cell": {"a": 8.174}, "sites": [["Ti", "24e", 0.2546, 0, 0], ["Ga", "8c", 0.25, 0.25, 0.25], ["C", "4a", 0, 0, 0]], "relaxed_in": "r²SCAN", "starting_structure": "a calculated one from the Alexandria database", "slab": {"atoms": 36, "thickness_A": 11.6, "surface_cell": {"a": 5.78, "b": 8.17, "gamma": 90.0}}}, "ground_state": {"method": "r²SCAN", "program": "dft", "energy_above_hull_meV_per_atom": 65, "magnetic_order": "ferromagnetic"}, "notes_on_the_results": {"notes": ["Another cut of this face gives 2.3 J/m², as the mean of its two sides.", "The remaining notes are on the crystal's structure and ground state.", "DFT often gives a metal weak moments that the real one lacks, so this one's may not be real."]}, "run_times": {"this_property": ["The learned potential PET-OMat, first guess at the structure, which DFT may not use (9 atoms): 15 s on 4 vCPUs (AMD EPYC).", "The learned potential PET-OMat, screening and relaxations of candidate slabs, 3 runs (at most 96 atoms): from 30 s (1 face) to 86 s (7 faces) on 16 vCPUs (AMD EPYC), summing to 2.8 min.", "r²SCAN relaxation in a fixed cell, 4 runs (spin-polarised, cell with vacuum): from 47 s (27 atoms, 49 k-points, 4 steps) to 2.5 min (36 atoms, 35 k-points, 6 steps) on 16 vCPUs, summing to 6.5 min.", "r²SCAN single point, 6 runs (spin-polarised): from 30 s (9 atoms, 1,600 k-points) to 5.0 min (36 atoms, 70 k-points, cell with vacuum) on 16 vCPUs, summing to 13 min.", "r²SCAN single point (9 atoms, 1,400 k-points, spin-polarised): 3.6 min on 4 vCPUs (Intel Xeon).", "Together these used 6.3 vCPU-hours.", "These runs were for 4 cuts of its faces together."]}}